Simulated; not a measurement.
{"formula": "TiGeO4", "space_group": "Cmmm", "property": "shifts of the vibrations at Γ with pressure", "method": {"name": "harmonic modes at Γ, from force constants by perturbation theory in r²SCAN, in cells with 2% less and more volume, with the shape and atoms relaxed", "program": "The DFT code, with our own scripts for the modes and their slopes", "known_error": "In our tests on 14 insulators without moments, half of 62 measured slopes, all under 10 cm⁻¹ per GPa, were met within 0.4, and nine in ten within 1.1."}, "notes": ["A Grüneisen parameter is −d ln ν/d ln V, and a slope is that times the frequency over the bulk modulus, both at zero pressure and 0 K.", "In our tests, two codes' Grüneisen parameters differed by up to 0.15 for lines above 170 cm⁻¹, and mostly by up to 0.4 for those from 90 to 150, and none under 90 was compared. For a line near 90 cm⁻¹ that pressure softens fast, they were −5.9 and −4.4.", "Polar modes are taken at their transverse frequencies.", "The remaining notes are on the crystal's structure and ground state.", "The gap in r²SCAN is typically 20 to 30% too narrow, by our tests."], "structure": {"cell": {"a": 6.384, "b": 6.42, "c": 2.894}, "sites": [["Ti", "2a", 0, 0, 0], ["Ge", "2c", 0.5, 0, 0.5], ["O", "4h", 0.2002, 0, 0.5], ["O", "4i", 0, 0.3098, 0]], "relaxed_in": "r²SCAN", "starting_structure": "a calculated one, made by putting other elements into a structure from the Materials Project or the Crystallography Open Database and relaxing it with the learned potential PET-OMat"}, "values": {"highest_mode_slope_cm-1_per_GPa": 5.2, "highest_mode_gruneisen_parameter": 1.5, "least_gruneisen_parameter_of_modes_from_50_cm-1": -4.0, "modes": [{"frequency_cm-1": 117, "symmetry": "B1u", "allowed_in": "infrared", "gruneisen_parameter": 9.9, "slope_cm-1_per_GPa": 4.9, "kinetic_energy_and_motion": "Ti 74%, Ge 16%; stretches Ti–O"}, {"frequency_cm-1": 155, "symmetry": "B1g", "allowed_in": "Raman", "gruneisen_parameter": -4.0, "slope_cm-1_per_GPa": -2.6, "kinetic_energy_and_motion": "O 100%"}, {"frequency_cm-1": 244, "symmetry": "B2u", "allowed_in": "infrared", "gruneisen_parameter": 2.19, "slope_cm-1_per_GPa": 2.2, "kinetic_energy_and_motion": "O 63%, Ti 31%"}, {"frequency_cm-1": 281, "symmetry": "B3u", "allowed_in": "infrared", "gruneisen_parameter": 4.02, "slope_cm-1_per_GPa": 4.8, "kinetic_energy_and_motion": "O 57%, Ge 43%; stretches Ge–O"}, {"frequency_cm-1": 293, "symmetry": "B1u", "allowed_in": "infrared", "gruneisen_parameter": 2.35, "slope_cm-1_per_GPa": 2.9, "kinetic_energy_and_motion": "O 67%, Ge 33%; stretches Ti–O"}, {"frequency_cm-1": 383, "symmetry": "B3u", "allowed_in": "infrared", "gruneisen_parameter": 1.4, "slope_cm-1_per_GPa": 2.3, "kinetic_energy_and_motion": "Ti 51%, O 32%, Ge 17%"}, {"frequency_cm-1": 385, "symmetry": "B2u", "allowed_in": "infrared", "gruneisen_parameter": 2.06, "slope_cm-1_per_GPa": 3.4, "kinetic_energy_and_motion": "Ti 41%, Ge 41%, O 18%"}, {"frequency_cm-1": 453, "symmetry": "B3g", "allowed_in": "Raman", "gruneisen_parameter": 1.44, "slope_cm-1_per_GPa": 2.8, "kinetic_energy_and_motion": "O 100%; stretches Ge–O"}, {"frequency_cm-1": 464, "symmetry": "B1g", "allowed_in": "Raman", "gruneisen_parameter": 0.74, "slope_cm-1_per_GPa": 1.4, "kinetic_energy_and_motion": "O 100%"}, {"frequency_cm-1": 478, "symmetry": "B2g", "allowed_in": "Raman", "gruneisen_parameter": 1.36, "slope_cm-1_per_GPa": 2.8, "kinetic_energy_and_motion": "O 100%; stretches Ti–O"}, {"frequency_cm-1": 529, "symmetry": "B1u", "allowed_in": "infrared", "gruneisen_parameter": 1.41, "slope_cm-1_per_GPa": 3.2, "kinetic_energy_and_motion": "O 89%; stretches Ge–O"}, {"frequency_cm-1": 539, "symmetry": "B2u", "allowed_in": "infrared", "gruneisen_parameter": 1.36, "slope_cm-1_per_GPa": 3.1, "kinetic_energy_and_motion": "O 85%; stretches Ge–O"}, {"frequency_cm-1": 614, "symmetry": "B3u", "allowed_in": "infrared", "gruneisen_parameter": 1.61, "slope_cm-1_per_GPa": 4.2, "kinetic_energy_and_motion": "O 76%, Ti 22%; stretches Ti–O"}, {"frequency_cm-1": 639, "symmetry": "Ag", "allowed_in": "Raman", "gruneisen_parameter": 1.53, "slope_cm-1_per_GPa": 4.2, "kinetic_energy_and_motion": "O 100%; stretches Ge–O and Ti–O"}, {"frequency_cm-1": 826, "symmetry": "Ag", "allowed_in": "Raman", "gruneisen_parameter": 1.5, "slope_cm-1_per_GPa": 5.2, "kinetic_energy_and_motion": "O 100%; stretches Ge–O and Ti–O"}], "bulk_modulus_GPa": 236, "percent_change_of_axes_for_1_percent_of_volume": {"a": 0.41, "b": 0.41, "c": 0.19}}, "ground_state": {"method": "r²SCAN", "program": "dft", "energy_above_hull_meV_per_atom": 15, "magnetic_order": "none"}, "notes_on_the_results": {"notes": ["A separate calculation of its harmonic spectrum, by frozen waves, found no imaginary mode at its own wavevectors."]}, "run_times": {"this_property": ["r²SCAN relaxation in a fixed cell, 6 runs (6 atoms, 576 k-points): from 6 s (1 step) to 11 s (4 steps) on 4 vCPUs (AMD EPYC), summing to 53 s.", "r²SCAN DFPT Γ-point phonons with their ground state, 3 runs (6 atoms, 252 k-points): 11 to 13 s each on 16 vCPUs (AMD EPYC), summing to 36 s.", "Together these used 13 vCPU-minutes."]}}